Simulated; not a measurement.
{"formula": "Ti3NbN4", "space_group": "Pm-3m", "property": "core-level shift in X-ray photoemission", "of": {"line": "Ti 2p", "reference": "titanium, in space group 194"}, "method": {"name": "r²SCAN without spin–orbit coupling, with a core electron lifted to the Fermi level on one atom in a supercell of 64 atoms, and the valence electrons relaxed (ΔSCF). Our own script subtracts the reference crystal's result", "program": "VASP 6.6.1", "known_error": "In our tests on 43 lines of metals it missed the measured shifts by 0.3 eV on average, and Pd's and Pt's in intermetallics were about 0.6 too high."}, "notes": ["A positive shift is a higher binding energy than the reference's. The initial-state part is from the level's depth in the ground state, and the screening part is positive where the hole is screened less well than in the reference. Satellites, vibrations and surfaces are left out.", "The level's depth is from the crystal's own cell, and the screening part from two runs of the supercell with the same settings, with the hole and without. There the hole's atom is a species of its own, and the others may have softer PAW files.", "The reference was calculated at its measured structure."], "values": {"binding_energy_from_the_fermi_level_eV": 454.75, "binding_energy_shift_eV": 0.95, "initial_state_part_eV": 1.15, "screening_part_eV": -0.2, "counted_from": "the Fermi level", "reference_counted_from": "the Fermi level"}, "structure": {"cell": {"a": 4.285}, "sites": [["Ti", "3c", 0, 0.5, 0.5], ["Nb", "1a", 0, 0, 0], ["N", "1b", 0.5, 0.5, 0.5], ["N", "3d", 0.5, 0, 0]], "relaxed_in": "r²SCAN", "starting_structure": "an ordered model of a disordered alloy, made by putting other elements into a structure from the Materials Project or the Crystallography Open Database and relaxing it with the learned potential PET-OMat"}, "ground_state": {"method": "r²SCAN", "program": "our DFT code", "energy_above_hull_meV_per_atom": 61, "magnetic_order": "none"}, "run_times": {"this_property": ["VASP, r²SCAN ground state with its core levels, 2 runs: 37 s (2 atoms, 6,776 k-points) and 52 s (8 atoms, 1,024 k-points) on 16 vCPUs (AMD EPYC).", "VASP, r²SCAN ΔSCF core-level binding energy from a ground state and a core-hole run, 2 runs: 8.3 min (36 atoms, 4×4×4 k-mesh) and 18 min (64 atoms, 54 k-points) on 16 vCPUs (AMD EPYC).", "Together these used 7.4 vCPU-hours.", "Its runs, timed or not, include those on its reference."]}}